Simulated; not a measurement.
{"formula": "Y2WO6", "space_group": "P2_12_12_1", "property": "electric field gradients and quadrupole couplings", "method": {"name": "r²SCAN", "program": "dft", "known_error": "In our tests on 74 crystals, 83 quadrupole couplings of various elements lay typically 10% from the measured ones, and within 25% four times in five, though small ones can be far off."}, "notes": ["The gradients are for atoms at rest. Vzz is the tensor's principal value of largest size. A coupling is the size of eQVzz/h, for the isotope's tabulated quadrupole moment Q (Stone, IAEA, INDC(NDS)-0833, 2021). A site's number counts its element's sites in the structure's order.", "Spin–orbit coupling is left out, which can move the gradients at and beside W. In our tests it moved some heavy elements' by next to nothing, and Bi's in Bi₂Se₃ by over half.", "We haven't compared a gradient at W with measurement, so the known error doesn't cover it.", "The remaining notes are on the crystal's structure and ground state.", "A real form can lie above another if it is made at high pressure or temperature. DFT can also misrank two forms, as r²SCAN puts rutile above anatase, and hcp Co above bcc.", "In a wide-gap oxide of Ti, V, Nb, Ta, Mo or W, the gap in r²SCAN is typically 0 to 15% below the measured edge of absorption, by our tests."], "caution": "Some of these results are doubtful; see the notes after them.", "structure": {"cell": {"a": 5.22, "b": 9.049, "c": 9.905}, "sites": [["Y", "4a", 0.0196, 0.103, 0.4656], ["Y", "4a", 0.0369, 0.2195, 0.8719], ["W", "4a", 0.0392, 0.495, 0.3471], ["O", "4a", 0.0827, 0.8439, 0.0307], ["O", "4a", 0.1749, 0.9528, 0.2965], ["O", "4a", 0.1831, 0.6374, 0.8194], ["O", "4a", 0.1932, 0.6392, 0.2365], ["O", "4a", 0.2307, 0.1129, 0.0679], ["O", "4a", 0.2525, 0.4102, 0.9936]], "relaxed_in": "r²SCAN", "starting_structure": "a measured one from the Crystallography Open Database"}, "values": {"sites": {"Y1": {"Vzz_1e21_V_per_m2": 6.91, "asymmetry": 0.95}, "Y2": {"Vzz_1e21_V_per_m2": -5.23, "asymmetry": 0.5}, "W": {"Vzz_1e21_V_per_m2": 15.2, "asymmetry": 0.65}, "O1": {"Vzz_1e21_V_per_m2": -2.33, "asymmetry": 0.82, "Vzz_axis": "at 89° to its shortest bond (to W)", "isotope": "17O", "quadrupole_coupling_size_MHz": 1.44, "highest_NQR_line_MHz": 0.394}, "O2": {"Vzz_1e21_V_per_m2": 1.02, "asymmetry": 1.0, "isotope": "17O", "quadrupole_coupling_size_MHz": 0.632, "highest_NQR_line_MHz": 0.167}, "O3": {"Vzz_1e21_V_per_m2": -3.83, "asymmetry": 0.66, "Vzz_axis": "at 76° to its shortest bond (to W)", "isotope": "17O", "quadrupole_coupling_size_MHz": 2.37, "highest_NQR_line_MHz": 0.664}, "O4": {"Vzz_1e21_V_per_m2": 0.94, "asymmetry": 1.0, "isotope": "17O", "quadrupole_coupling_size_MHz": 0.583, "highest_NQR_line_MHz": 0.154}, "O5": {"Vzz_1e21_V_per_m2": 2.03, "asymmetry": 0.71, "Vzz_axis": "at 13° to its shortest bond (to W)", "isotope": "17O", "quadrupole_coupling_size_MHz": 1.26, "highest_NQR_line_MHz": 0.349}, "O6": {"Vzz_1e21_V_per_m2": 1.7, "asymmetry": 0.87, "Vzz_axis": "at 13° to its shortest bond (to W)", "isotope": "17O", "quadrupole_coupling_size_MHz": 1.05, "highest_NQR_line_MHz": 0.285}}}, "ground_state": {"method": "r²SCAN", "program": "dft", "energy_above_hull_meV_per_atom": 16, "magnetic_order": "none"}, "notes_on_the_results": {"notes": ["By Löwdin's projections, O1's p orbital along the axis of Vzz holds 1.68 electrons, and the two across it 1.65 each on average; O3's p orbital along the axis of Vzz holds 1.71 electrons, and the two across it 1.62 each on average; O5's p orbital along the axis of Vzz holds 1.62 electrons, and the two across it 1.69 each on average. These counts move charge from anions to cations, so they compare only between sites with like neighbours, and to about 0.03 electron. In our tests an imbalance of under 0.2 electron followed the gradient poorly.", "Where the asymmetry is near 1, Vzz's sign and axis say little.", "The remaining notes are on the crystal's structure and ground state.", "The crystal lies 16 meV per atom above another structure of this formula, one from the Materials Project in space group P2/c."]}, "run_times": {"this_property": ["r²SCAN single point with electric field gradients (36 atoms, 90 k-points): 14 s on 16 vCPUs (AMD EPYC).", "r²SCAN single point (36 atoms, 90 k-points): 32 s on 16 vCPUs (AMD EPYC).", "Together these used 12 vCPU-minutes."]}}